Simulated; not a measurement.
{"property": "segregation of a dopant, solute or vacancy to a planar fault", "host": "Ir", "host_structure": "fcc", "fault": "coherent twin boundary on (1 1 1)", "guest": "Fe on a site of Ir", "series": ["Guests on sites of Ir at the coherent twin boundary on (1 1 1) in fcc Ir"], "definition": "A segregation energy is that of the cell with the guest at a site, less that with it at the reference, 8.9 Å from the fault's middle. A negative one means that the fault binds the guest.", "method": "r²SCAN, with plane waves and PAW, in a fixed periodic cell of 192 sites, in which the faults lie 18 Å apart and the guest 9.4 Å from its images. The learned potential PET-MAD, which knows no charge, relaxed 15 starts, with the guest or its neighbours pushed off each site. r²SCAN relaxed every atom, from each ideal site, keeping each start's symmetry. The plane waves faded out smoothly about a cutoff of 570 eV, with Gaussian smearing of 0.2 eV, and energies are taken to zero width. It was relaxed on 4×4×1 k-points, and its energy is on 7×7×2. The DFT code's search for lower electronic states ran on each final structure, on the coarser mesh, and included magnetic ones. PBEsol and RPBE repeated the main sites as single points on r²SCAN's structures, at 390 and 390 eV. The structures were scaled by 0.996 for PBEsol and 1.011 for RPBE, which brings the pure host to that functional's own volume. There is no spin–orbit coupling, and no vibration or temperature. Neighbours are listed out to 3.32 Å, or to 1.22 times the nearest one's distance if that is more.", "known_errors": "No segregation energy has been checked directly. The changes that they imply in an intrinsic fault's energy missed their check against four measured alloys of Cu and Ag, with 5 to 10% of solute: all fell, as measured, but the median error was 75% (8 mJ/m²), and the three of Cu fell too far. Wider or longer cells, or denser k-meshes, moved the energies of ten substitutional solutes in nonmagnetic elemental metals by 0.005 eV (5%) on average, and at most by 0.02. Larger cells weren't tried in compounds. A search with three times the starts and no symmetry changed one of 13 cases drawn at random, none of them an interstitial, by over 0.01 eV. That was Ni in TiN, by 0.06, which can leave its site in several directions. A metal's expansion is an estimate, corrected by the finer mesh's stress and a guessed stiffness, and can differ by 0.05 Å from its relaxed structure's.", "segregation_energy_on_the_site_nearest_the_fault's_middle_eV": {"r2SCAN": -0.142, "PBEsol": -0.135, "RPBE": -0.128}, "agreement": "The methods agree on the sign. They span 0.014, or 10% of their mean size.", "sites": [{"height_ang": 0.0, "segregation_energy_eV": {"r2SCAN": -0.142, "PBEsol": -0.135, "RPBE": -0.128}, "r2SCAN": {"without_the_guest": {"stacking": "hexagonal", "neighbours_ang": "6 Ir at 2.719, 6 Ir at 2.727", "bader_charge_e": -0.02}, "neighbours_ang": "6 Ir at 2.701, 6 Ir at 2.709", "move_off_the_site_ang": 0.0, "bader_charge_e": 0.88, "moment_muB": 3.17, "segregation_on_the_coarser_mesh_eV": -0.147}}, {"height_ang": -2.23, "segregation_energy_eV": {"r2SCAN": -0.111, "PBEsol": -0.074, "RPBE": -0.079}, "r2SCAN": {"without_the_guest": {"stacking": "cubic", "neighbours_ang": "3 Ir at 2.710, 6 Ir at 2.719, 3 Ir at 2.727", "bader_charge_e": 0.01}, "neighbours_ang": "6 Ir at 2.695, 3 Ir at 2.703, 3 Ir at 2.712", "move_off_the_site_ang": 0.02, "bader_charge_e": 0.9, "moment_muB": 3.19, "segregation_on_the_coarser_mesh_eV": -0.109}}, {"height_ang": -4.44, "segregation_energy_eV": {"r2SCAN": 0.019}, "r2SCAN": {"without_the_guest": {"stacking": "cubic", "neighbours_ang": "3 Ir at 2.710, 9 Ir at 2.720", "bader_charge_e": 0.0}, "neighbours_ang": "9 Ir at 2.698, 3 Ir at 2.705", "move_off_the_site_ang": 0.0, "bader_charge_e": 0.89, "moment_muB": 3.15, "segregation_on_the_coarser_mesh_eV": 0.018}}, {"height_ang": -6.66, "segregation_energy_eV": {"r2SCAN": 0.02}, "r2SCAN": {"without_the_guest": {"stacking": "cubic", "neighbours_ang": "12 Ir at 2.720", "bader_charge_e": 0.0}, "neighbours_ang": "6 Ir at 2.699, 3 Ir at 2.704, 3 Ir at 2.710", "move_off_the_site_ang": 0.0, "bader_charge_e": 0.88, "moment_muB": 3.16, "segregation_on_the_coarser_mesh_eV": 0.025}}, {"height_ang": -8.88, "role": "the reference", "stands_at_eV": 0.0, "r2SCAN": {"without_the_guest": {"stacking": "cubic", "neighbours_ang": "12 Ir at 2.719", "bader_charge_e": 0.0}, "neighbours_ang": "6 Ir at 2.699, 6 Ir at 2.706", "move_off_the_site_ang": 0.0, "bader_charge_e": 0.89, "moment_muB": 3.16}}], "change_in_the_fault's_energy_for_each_percent_of_those_sites_mJ_per_m2": {"about": "It's an estimate for dilute guests spread at random, with no segregation. One part sums the energies on the 5 atomic planes of Ir nearest the fault, and is uncertain by about 2.5, from the reference alone. The other is from the fault's own stress, as each per cent changes the lattice by −0.035%, taken as alike along all axes.", "r2SCAN": -7.8, "its_parts": {"from_the_sites": -8.2, "from_the_lattice": 0.3}}, "relaxation_volume_at_the_reference_from_the_cell's_pressure_r2SCAN_ang3": -1.5, "clean_fault_r2SCAN": {"energy_mJ_per_m2": 203, "expansion_along_the_normal_ang": 0.0, "volume_for_each_site_ang3": 14.22}, "perfect_crystal_r2SCAN": {"space_group": "Fm-3m (225)", "unstrained_cell_to_which_the_indices_refer": {"a_ang": 3.845, "b_ang": 3.845, "c_ang": 3.845, "alpha": 90.0, "beta": 90.0, "gamma": 90.0}, "bulk_modulus_at_fixed_shape_and_sites_GPa": 377}, "structures_r2SCAN": {"about": "The atoms are those nearest the guest, in Å from it, with z along the fault's normal.", "cell_ang": [[8.157, -4.709, 0.0], [0.0, 9.419, 0.0], [0.0, 0.0, 35.528]], "at_a_height_of_0.0_ang": ["Fe 0.000 0.000 0.000", "Ir -1.350 0.779 -2.206", "Ir -1.350 0.779 2.206", "Ir 0.000 -1.558 -2.206", "Ir 0.000 -1.558 2.206", "Ir 1.350 0.779 -2.206", "Ir 1.350 0.779 2.206", "Ir 1.350 2.348 0.000", "Ir 2.709 -0.005 0.000", "Ir -1.359 -2.344 0.000", "Ir 1.359 -2.344 0.000", "Ir -2.709 -0.005 0.000", "Ir -1.350 2.348 0.000", "Ir -2.712 -1.566 -2.221", "Ir -2.712 -1.566 2.221", "Ir 2.712 -1.566 -2.221", "Ir 2.712 -1.566 2.221", "Ir 0.000 3.131 -2.221", "Ir 0.000 3.131 2.221", "Ir -1.358 -0.784 -4.429", "Ir -1.358 -0.784 4.429", "Ir 0.000 1.568 -4.429", "Ir 0.000 1.568 4.429", "Ir 1.358 -0.784 -4.429", "Ir 1.358 -0.784 4.429", "Ir -4.077 -2.354 0.000", "Ir 0.000 4.708 0.000", "Ir 4.077 -2.354 0.000", "Ir 4.075 0.787 -2.224", "Ir 4.075 0.787 2.224"], "at_the_reference": ["Fe 0.000 0.000 0.000", "Ir 1.349 2.337 0.000", "Ir 2.699 0.000 0.000", "Ir -1.349 -2.337 0.000", "Ir 1.349 -2.337 0.000", "Ir -2.699 0.000 0.000", "Ir -1.349 2.337 0.000", "Ir 1.353 0.781 -2.209", "Ir -1.353 -0.781 2.209", "Ir 1.353 -0.781 2.209", "Ir 0.000 -1.562 -2.209", "Ir 0.000 1.562 2.209", "Ir -1.353 0.781 -2.209", "Ir 2.714 1.567 2.212", "Ir -2.714 -1.567 -2.212", "Ir 0.000 -3.133 2.212", "Ir 2.714 -1.567 -2.212", "Ir -2.714 1.567 2.212", "Ir 0.000 3.133 -2.212", "Ir -4.078 -0.788 2.216", "Ir 2.721 3.137 -2.216", "Ir -2.721 -3.137 2.216", "Ir 4.078 0.788 -2.216", "Ir -1.356 -3.926 -2.216", "Ir 2.721 -3.137 2.216", "Ir 1.356 -3.926 -2.216", "Ir 4.078 -0.788 2.216", "Ir -4.078 0.788 -2.216", "Ir -1.356 3.926 2.216", "Ir -2.721 3.137 -2.216"]}, "run_times": ["r²SCAN relaxation of the perfect crystal, in the DFT code (1 atoms): 14 s on 8 vCPUs (AMD EPYC).", "r²SCAN relaxation of a fault, with single points of it and of the perfect crystal, in the DFT code, in which at least one calculation stopped for want of memory (16 atoms): 831 s on 16 vCPUs (AMD EPYC).", "a search of a guest's sites and forms on the learned potential PET-MAD (192 atoms): 63 s on 16 vCPUs (AMD EPYC).", "r²SCAN runs of the wide cell without a guest, in the DFT code (192 atoms): 154 s on 16 vCPUs (AMD EPYC).", "r²SCAN runs of the wide cell without a guest, in the DFT code (192 atoms): 569 s on 32 vCPUs (AMD EPYC).", "r²SCAN relaxation and single point of a guest at one site, in the DFT code, 5 runs (192 atoms): 1,341 to 3,105 s each on 32 vCPUs (AMD EPYC, Intel Xeon).", "PBEsol search for the perfect crystal's volume, in the DFT code (1 atoms): 5 s on 8 vCPUs (AMD EPYC).", "PBEsol single points on r²SCAN's structures, in the DFT code, 2 runs (192 atoms): 1,000 to 4,238 s each on 16 vCPUs (AMD EPYC, Intel Xeon).", "PBEsol single points on r²SCAN's structures, in the DFT code (192 atoms): 1,691 s on 32 vCPUs (Intel Xeon).", "RPBE search for the perfect crystal's volume, in the DFT code (1 atoms): 4 s on 8 vCPUs (AMD EPYC).", "RPBE single points on r²SCAN's structures, in the DFT code, 2 runs (192 atoms): 1,281 to 4,246 s each on 16 vCPUs (Intel Xeon, Intel Xeon 6975P-C).", "RPBE single points on r²SCAN's structures, in the DFT code (192 atoms): 945 s on 32 vCPUs (Intel Xeon)."]}